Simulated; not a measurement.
{"formula": "NaGaS3", "space_group": "P2_1", "property": "effective masses", "method": {"name": "r²SCAN without spin–orbit coupling or phonons, as the bare bands' conductivity masses, averaged over each edge's carriers at 300 K", "program": "The DFT code and BoltzTraP2 26.3.1", "known_error": "In our tests against HSE06 with spin–orbit coupling, r²SCAN's mean masses were 8% off for the electrons of 12 semiconductors and 13% off for the holes of nine, which were mostly too light."}, "notes": ["A carrier's mass is the harmonic mean over directions.", "The distance to the next band is the least at one k-point, among the states within 0.1 eV of the edge.", "Coordinates of k are in the reciprocal axes of the conventional cell.", "The remaining notes are on the crystal's structure and ground state.", "The gap in r²SCAN is typically 20 to 30% too narrow, by our tests."], "structure": {"cell": {"a": 4.927, "b": 6.56, "c": 7.477, "beta": 107.22}, "sites": [["Na", "2a", 0.2259, 0, 0.3028], ["Ga", "2a", 0.4294, 0.0501, 0.8533], ["S", "2a", 0.0166, 0.8876, 0.6784], ["S", "2a", 0.3219, 0.5856, 0.3641], ["S", "2a", 0.3319, 0.3877, 0.8825]], "relaxed_in": "r²SCAN", "starting_structure": "a calculated one from the Alexandria database"}, "values": {"electron_mass_mₑ": 0.58, "electron_masses_by_direction_mₑ": {"along b": 0.51, "at 17° from [101]": 0.55, "at 7° from [10−1]": 0.7}, "electron_density_of_states_mass_mₑ": 0.89, "effective_density_of_conduction_states_at_300_K_per_cm3": 2.1e+19, "conduction_bottom_at": "near k = (0.31, 0, −0.16)", "distance_to_the_next_conduction_band_eV": 0.82, "hole_mass_mₑ": 1.1, "hole_masses_by_direction_mₑ": {"at 6° from a": 0.47, "along b": 2.3, "at 6° from the normal to the ab plane": 3.6}, "hole_density_of_states_mass_mₑ": 1.5, "effective_density_of_valence_states_at_300_K_per_cm3": 4.8e+19, "valence_top_at": "zone-boundary point k = (0.5, 0, 0)", "distance_to_the_next_valence_band_eV": 0.04}, "ground_state": {"method": "r²SCAN", "program": "dft", "energy_above_hull_meV_per_atom": 68, "magnetic_order": "none"}, "run_times": {"this_property": ["r²SCAN single point with band energies, 2 runs (10 atoms, 54 k-points): 22 s (bands at 52 k-points) and 24 s (bands at 70 k-points) on 4 vCPUs (Intel Xeon).", "r²SCAN single point with band energies, 4 runs (10 atoms, 54 k-points): from 20 s (bands at 242 k-points) to 24 s (bands at 320 k-points) on 16 vCPUs (Intel Xeon), summing to 89 s.", "BoltzTraP2, band interpolation and Boltzmann transport (10 atoms, 4 bands, 609 irreducible k-points): 26 s on 4 vCPUs (AMD EPYC).", "Together these used 29 vCPU-minutes."]}}